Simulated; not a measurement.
{"property": "adsorption energy", "adsorbate": "SiH2(NMe2)2", "adsorbate_name": "bis(dimethylamino)silane", "adsorbate_formula": "C4H14N2Si", "surface": "bare W(110)", "series": ["Adsorption of the dimethylaminosilanes on bare W(110), changing the number of amino groups", "Adsorption of the disubstituted silanes, SiH2X2, on bare W(110), changing the group X", "Adsorption of SiH2(NMe2)2 on the close-packed faces of bare metals, changing the metal", "Adsorption of SiH2(NMe2)2 on the metals, nitrides and oxides that meet in selective deposition, changing the surface"], "definition": "The energy of the slab with one adsorbate, less those of the relaxed clean slab and the free adsorbate, so that a negative one means binding. It has no zero-point, thermal or spin–orbit term.", "method": "Plane-wave PAW DFT, with a dipole correction and Gaussian smearing of 0.2 eV, extrapolated to none. r²SCAN+rVV10 relaxed the slabs at a cutoff of 570 eV with a Γ-centred 3×3 mesh. rev-vdW-DF2 and vdW-DF2 each relaxed the lowest structure and its references again, with no search of its own (so a looser form may be lower in it) and with the slab scaled to its own lattice, at 510 eV (570 for vdW-DF2). The free adsorbate is in a box, at Γ with 0.01 eV of smearing, relaxed from a conformer that the learned potential OrbMol chose. The DFT code's cutoffs are the middle of a smooth edge, and its single points have its search for lower electronic states. The slab's runs have no spin.", "slab": "The slab was cut from the bulk crystal, with 4 atomic layers. The lowest 2 are held at the bulk's places. Its cell has 64 W, and one adsorbate on one side, which is 0.88 per nm².", "search": "The learned potential PET-MAD with D3 and another learned potential proposed poses from 240 starts and 48 further moves. DFT took a few steps in 6 trials, and went on to relax 4. The search was for the whole molecule, and didn't look for its reactions, whose products may lie much lower. Starts were put in contact, so a barrier may lie between the gas and a structure here.", "known_errors": "Against 16 measured energies of NH₃ and small organic molecules on Cu, Ag, Au and Pt, r²SCAN+rVV10 failed our check. It missed them by 0.22 eV on average (31% of their mean), always binding too strongly, and changes between like cases by 0.22 eV (42%). The other methods' errors in the energies were 11% in rev-vdW-DF2, 34% in vdW-DF2 and 55% in RPBE (4 cases). None of those adsorbates had Si. Against the RPA on its own structures, on Cu, Ru, Mo and TiN, r²SCAN+rVV10 bound molecules more strongly by 0.42 eV on average (44%, in 38 cases), and atoms and radicals by 0.45 eV (12%, in 17). rev-vdW-DF2 did so by 21% and 13%. In 70 random cases, two searches that were at least as thorough as this one differed by over 0.05 eV in five (by up to 1.2 eV, or about 50%), and in a sixth only one of them found a minimum with the molecule whole. So a lower structure is missed in a few per cent or more. In 25 cases, 1.3 to 2 times the area moved the energy by 0.02 eV on average (1%), and 0.19 at most. On ten metallic faces two more held layers moved CO's and O's energies by 0.06 eV on average (2%), and by 0.13 at most.", "adsorption_energy_eV": {"r²SCAN+rVV10": -3.97, "rev-vdW-DF2": -3.48, "vdW-DF2": -2.07}, "agreement": "The 3 functionals agree on the sign. They span 1.90 eV, or 48% of r²SCAN+rVV10's value.", "log10_of_the_desorption_rate_per_s": {"about": "Only an estimate, which takes the binding energy for the barrier. Its prefactor of 1e16 per second is assumed, and could be off by two or three powers of ten. Each 0.1 eV of error in the energy is about another, and r²SCAN+rVV10 mostly binds too strongly, so the true rate is probably higher, and may lie outside the range. A reaction may come first.", "150 °C": {"r²SCAN+rVV10": -31, "range_over_the_functionals": [-31, -9]}, "300 °C": {"r²SCAN+rVV10": -19, "range_over_the_functionals": [-19, -2]}}, "in_r²SCAN+rVV10": {"geometry": {"about": "A bond here is a distance within 0.4 Å of the sum of two covalent radii, or 0.3 Å with H.", "binding": "Its Si is bonded to 4 W of the surface; 2 of its H are each bonded to 1 W of the surface; 2 of its N are each bonded to 1 W of the surface.", "bonds_to_the_surface": {"adsorbate Si (which had bonds to 2 H and 2 N) to surface W": {"ang": [2.49, 2.49, 2.85, 2.85], "bond_index_ICOBI": [0.39, 0.39, 0.14, 0.14]}, "adsorbate H (which had bonds to 1 Si) to surface W": {"ang": [1.82, 1.82], "bond_index_ICOBI": [0.3, 0.3]}, "adsorbate N (which had bonds to 2 C and 1 Si) to surface W": {"ang": [2.52, 2.52], "bond_index_ICOBI": [0.28, 0.28]}}, "height_of_its_lowest_Si_over_the_outermost_W_ang": 1.84, "its_most_changed_bonds_free_and_adsorbed_ang": {"Si–H": [[1.492, 1.68], [1.492, 1.68]], "Si–N": [[1.712, 1.809], [1.712, 1.809]], "C–N": [[1.446, 1.474], [1.446, 1.474], [1.448, 1.474], [1.448, 1.474]]}, "largest_move_in_the_slab_but_for_H_ang": {"W": 0.15}, "shortest_distance_to_its_periodic_images_ang": 4.63}, "parts_of_the_energy_eV": {"straining_the_slab": 0.35, "straining_the_adsorbate": 2.0, "between_its_periodic_images_without_the_slab": 0.0, "joining_the_two_in_those_shapes": -6.32}, "rVV10's_term_within_the_whole_eV": -0.85, "bader_charges_e": {"net_on_the_adsorbate's_atoms": -0.59, "at_its_closest_bonds_before_and_after": {"adsorbate H (which had bonds to 1 Si)": [-0.72, -0.6], "adsorbate Si (which had bonds to 2 H and 2 N)": [3.02, 2.08], "adsorbate N (which had bonds to 2 C and 1 Si)": [-1.54, -1.46], "surface W": [-0.06, 0.13]}}, "dipole_of_the_free_adsorbate_debye": 0.91, "work_function_clean_and_covered_eV": [4.99, 3.63], "d_band_centre_of_the_clean_site_from_the_fermi_level_eV": {"W": 0.0}, "other_relaxed_structures": [{"binding": "Its Si is bonded to 3 W of the surface; 2 of its H are each bonded to 1 W of the surface; 1 of its N is bonded to 1 W of the surface.", "closest_bonds": ["adsorbate Si (which had bonds to 2 H and 2 N) to surface W, 2.54 Å", "adsorbate Si (which had bonds to 2 H and 2 N) to surface W, 2.54 Å"], "energy_from_the_same_zero_eV": -3.93}, {"binding": "Its Si is bonded to 2 W of the surface; 4 of its H are each bonded to 1 W of the surface.", "closest_bonds": ["adsorbate Si (which had bonds to 2 H and 2 N) to surface W, 2.56 Å", "adsorbate Si (which had bonds to 2 H and 2 N) to surface W, 2.56 Å"], "energy_from_the_same_zero_eV": -3.1}], "structure": {"about": "In Å, from the slab's nearest atom, with z along the outward normal.", "cell_ang": [[10.951, 0.0, 0.0], [-3.65, 10.325, 0.0], [0.0, 0.0, 28.0]], "adsorbate": ["Si 0.94 1.33 1.88", "H -0.03 -0.04 1.82", "H 1.91 2.70 1.82", "C 2.00 -0.88 3.33", "N 2.29 0.38 2.61", "C 3.37 1.07 3.33", "H 1.19 -1.42 2.85", "H 2.89 -1.51 3.33", "H 1.73 -0.66 4.37", "H 4.27 0.45 3.32", "H 3.61 2.02 2.85", "H 3.08 1.26 4.37", "C -1.50 1.59 3.33", "N -0.41 2.28 2.61", "C -0.13 3.54 3.33", "H -2.40 2.21 3.31", "H -1.73 0.64 2.85", "H -1.21 1.41 4.37", "H 0.69 4.08 2.85", "H 0.15 3.32 4.37", "H -1.01 4.17 3.32"], "nearest_atoms_of_the_slab": ["W 0.00 0.00 0.00", "W 1.88 2.66 0.00", "W -0.93 2.65 0.17", "W 2.80 0.01 0.17", "W -2.74 0.04 0.02", "W 4.62 2.62 0.02", "W 0.93 5.23 0.02", "W 0.95 -2.57 0.02", "W -3.62 2.61 0.04", "W -1.79 5.20 0.04", "W 5.50 0.05 0.04", "W 3.67 -2.54 0.04", "W -1.80 -2.55 0.02", "W 3.68 5.21 0.02"]}}, "as_the_other_functionals_relaxed_it": {"rev-vdW-DF2": {"lattice_longer_by_percent": 0.3, "bond_from_its_Si_to_W_ang": 2.5}, "vdW-DF2": {"lattice_longer_by_percent": 2.7, "binding": "Its Si is bonded to 2 W of the surface; 2 of its H are each bonded to 1 W of the surface; 1 of its N is bonded to 1 W of the surface.", "bond_from_its_Si_to_W_ang": 2.62}}, "orbital_levels_from_the_vacuum_eV": {"about": "An empty level within 1.2 eV of the vacuum is left out.", "r²SCAN+rVV10": {"free_adsorbate": {"highest_filled": -5.19}}}, "runs_below": "They are those on the slab with its adsorbate, and any that ran out of memory. The references' had like inputs, and are left out with their warnings. The first steps were stopped after six on purpose, which the DFT code can call a failure.", "run_times": ["relaxations with a learned potential, and not DFT (85 atoms): 46 s on one shared H100.", "search for poses with the learned potential PET-MAD-S 1.6.0 and D3 (85 atoms): 782 s on 16 vCPUs (Intel Xeon).", "r²SCAN+rVV10 first steps from several poses in the DFT code, 2 runs (85 atoms): 748 to 1,814 s each on 8 vCPUs (AMD EPYC).", "r²SCAN+rVV10 relaxation, 3 runs (85 atoms): 442 to 741 s each on 8 vCPUs (AMD EPYC).", "run in the DFT code that needed more memory, 2 runs: 329 to 415 s each on 8 vCPUs (AMD EPYC).", "r²SCAN+rVV10 single point (85 atoms): 773 s on 16 vCPUs (Intel Xeon).", "r²SCAN+rVV10 single point, 2 runs (85 atoms): 301 to 464 s each on 8 vCPUs (AMD EPYC).", "rev-vdW-DF2 relaxation (85 atoms): 231 s on 8 vCPUs (AMD EPYC).", "rev-vdW-DF2 single point (85 atoms): 142 s on 8 vCPUs (AMD EPYC).", "vdW-DF2 relaxation (85 atoms): 1,026 s on 8 vCPUs (AMD EPYC).", "vdW-DF2 single point (85 atoms): 67 s on 16 vCPUs (AMD EPYC)."]}